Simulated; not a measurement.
{"subject": "Diffusion of one Bi adatom on Cu(110)", "series": ["Adatoms on Cu(110), in which the adatom changes", "Bi adatoms on metals' fcc (110) faces, in which the substrate's metal changes"], "substrate": "The cell has Cu₈₄ and one adatom, in 10.07 × 10.68 Å at 90°, and is 23.1 Å high. It was cut from the fcc crystal (a = 3.561 Å in r²SCAN+rVV10), with close-packed rows along x, and its lowest 36 atoms are held. The clean slab was relaxed in each semilocal method, also from one random shake, which found nothing lower by over 0.02 eV. No other reconstruction was tried, whatever the real face does.", "method": {"r²SCAN+rVV10": "Plane-wave PAW in the DFT code, with a cutoff of 450 eV (the middle of a smooth one), 3 × 3 k-points centred on Γ, Gaussian smearing of 0.15 eV extrapolated to zero, and a dipole correction. Sites and saddles were run without spin, unless a test of each found a lower magnetic state. Each site and saddle is converged to 0.03 eV/Å on DFT's own forces, and each saddle's DFT curvature along its path is negative or nearly zero, unless a doubt says otherwise. Forces had an SCF tolerance of 1e-6 eV an atom, which is looser than the default. Each energy had the default, and the program's search for lower electronic states.", "PBEsol": "Converged in the same way at its own lattice constant (+0.1%), with a cutoff of 420 eV. Its points began at r²SCAN+rVV10's, and it had no search of its own for other sites or paths.", "RPBE": "Converged in the same way at its own lattice constant (+3.2%), with a cutoff of 420 eV. Its points began at r²SCAN+rVV10's, and it had no search of its own for other sites or paths.", "search": "The learned potential PET-MAD-S v1.6.0, corrected to this case's 10 r²SCAN+rVV10 points, proposed the structures. From 7 unlike places it found 1 site and traced 2 paths between sites. Exchange with the surface's atoms isn't covered. Every energy here is DFT's, but which sites a saddle joins, and the stability of each point in other directions, rest on that corrected potential.", "left_out": "The energies have no zero-point or thermal part, and no spin–orbit coupling. The cell is neutral, and the surface has no defects but those named."}, "known_errors": ["Against 87 measured barriers on flat faces, mostly of metals, r²SCAN+rVV10's median error is 26% (0.08 eV), more often too high than too low, which misses our mark of 20%. Between cases that share an adatom or a substrate and differ by over 0.1 eV, it has the right order in 169 of 186 pairs, with a mean error of 47% of the mean difference. The measurements have errors too, and those of different laboratories sometimes differ severalfold. On the 67 that all three have, the median errors are 25% in r²SCAN+rVV10, 26% in PBEsol and 19% in RPBE.", "Against 26 measured adsorption energies of metal atoms, nearly all on metals, r²SCAN+rVV10's median error is 26% (0.53 eV; always guessing the measured median gives 15%), and it binds too strongly in 21. That misses our mark of 10%.", "A harder search from other starts, begun on another potential, was made for 24 random cases of this sort. It changed none of 31 barriers by over 0.03 eV, and 2 more had a value in only one of the searches. Rearranged structures are only met by chance, and it met one over 0.1 eV below the usual search's lowest in 1 of those cases. In one its lowest site was 1.6 eV (20%) higher.", "In 15 random cases on flat metals, two more layers with a finer k-mesh and more vacuum changed barriers by a mean of 0.01 eV (2% of their mean size) and at most 0.03 eV, and adsorption energies by a mean of 0.04 eV (1% or less of their mean size) and at most 0.14 eV. In 1 case the larger cell gave no barrier. In one more the two cells' lowest sites were unlike structures, 2.8 eV apart.", "In 11 random cases on flat metals, a wider cell changed barriers by a mean of 0.01 eV (3% of their mean size) and at most 0.07 eV, and adsorption energies by a mean of 0.04 eV (1% of their mean size) and at most 0.11 eV. In one more the two cells' lowest sites were unlike structures, 1.1 eV apart."], "meanings": "An adsorption energy is from the clean slab and the free atom, and is negative where the atom binds. A barrier for hopping is the highest saddle on the lowest route that was found from the adatom's lowest site to a copy of it, less that site's energy. A structure counts as rearranged, and not as a site, if an atom of the slab has left its place, or if the adatom lies over 2 Å below where it would touch the slab from above (by covalent radii).", "energies_eV": {"barrier for hopping, in the easiest direction": {"r²SCAN+rVV10": 0.285, "PBEsol": 0.284, "RPBE": 0.263}, "barrier for hopping, in any other direction": {"r²SCAN+rVV10": 1.374, "PBEsol": 1.39, "RPBE": 1.168}, "adsorption energy": {"r²SCAN+rVV10": -3.782, "PBEsol": -4.073, "RPBE": -3.028}}, "agreement_between_methods": ["The barrier for hopping spans 0.022 eV among these 3 methods, or 8% of their mean size.", "The adsorption energy spans 1.045 eV among these 3 methods, or 29% of their mean size.", "They agree on the sign of each energy that more than one of them gives."], "rates_per_second": {"about": "At 25, 100, 250 and 400 °C, for crossing one copy of that saddle from the site that its barrier counts from, by transition-state theory with no tunnelling or recrossing. Every method takes r²SCAN+rVV10's prefactors, which treat the adatom alone, on a held slab, as a quantum harmonic oscillator. The prefactors haven't been checked against measurements, and an error of 0.1 eV in a barrier changes a rate 49-fold at 25 °C and 5.6-fold at 400 °C.", "hopping, in the easiest direction": {"prefactor": "1.2e12, 1.2e12, 1.2e12, 1.2e12 (from vibrations of 1.5, 2.4 and 3.0 THz at the site, and 2.9 and 3.0 THz across the saddle)", "r²SCAN+rVV10": "1.9e7, 1.7e8, 2.2e9, 9.0e9", "PBEsol": "1.9e7, 1.8e8, 2.3e9, 9.2e9", "RPBE": "4.4e7, 3.4e8, 3.6e9, 1.3e10", "fastest_over_slowest": "2.4, 2, 1.6, 1.5"}, "hopping, in any other direction": {"prefactor": "1.5e12, 1.5e12, 1.5e12, 1.5e12 (from vibrations of 1.5, 2.4 and 3.0 THz at the site, and 2.0 and 3.5 THz across the saddle)", "r²SCAN+rVV10": "9.0e-12, 4.2e-7, 8.8e-2, 7.8e1", "PBEsol": "4.8e-12, 2.6e-7, 6.2e-2, 5.9e1", "RPBE": "2.7e-8, 2.5e-4, 8.5e0, 2.7e3", "fastest_over_slowest": "5.7e3, 1.0e3, 1.4e2, 46"}}, "routes_in_r²SCAN+rVV10": {"barrier for hopping, in the easiest direction": "The route runs along the close-packed rows. On the corrected potential the route has 1 move, of 2.5 Å, and advances by (-2.5, 0.0) Å.", "barrier for hopping, in any other direction": "The route runs across the close-packed rows. On the corrected potential the route has 1 move, of 3.6 Å, and advances by (0.0, -3.6) Å."}, "sites_and_saddles_in_r²SCAN+rVV10": {"lowest site": {"place": "a hollow of the trough", "nearest_neighbours_A": "1 Cu at 2.68, 3 Cu at 2.69, 1 Cu at 2.77", "height_over_the_clean_slab's_outermost_atom_A": 1.55, "most_displaced_atom_of_the_slab": "Cu, by 0.08 Å", "adatom's_Bader_charge_e": 0.04, "adatom's_Hirshfeld_moment_muB": 0.0, "change_in_the_work_function_eV": -0.01, "atoms_around_the_adatom_A": "Bi 0.00 0.00 0.00; Cu -1.27 1.82 -1.51; Cu -1.27 -1.82 -1.51; Cu 1.28 -1.82 -1.50; Cu 1.28 1.82 -1.50; Cu 0.00 0.00 -2.77; Cu -2.51 0.00 -2.67; Cu 2.51 0.00 -2.67"}, "saddle of the hop in the easiest direction": {"energy_over_the_lowest_site_eV": 0.285, "place": "a long bridge, in the trough", "nearest_neighbours_A": "2 Cu at 2.52, 2 Cu at 2.91", "height_over_the_clean_slab's_outermost_atom_A": 1.53, "most_displaced_atom_of_the_slab": "Cu, by 0.24 Å", "adatom's_Bader_charge_e": 0.08, "adatom's_Hirshfeld_moment_muB": 0.0, "change_in_the_work_function_eV": -0.05, "adatom's_rough_share_of_the_motion_along_the_path": 0.9, "atoms_around_the_adatom_A": "Bi 0.00 0.00 0.00; Cu 0.00 -2.02 -1.51; Cu 0.00 2.02 -1.51; Cu -1.25 0.00 -2.63; Cu 1.25 0.00 -2.63; Cu -2.49 -1.79 -1.49; Cu -2.49 1.79 -1.49; Cu 2.49 1.79 -1.49; Cu 2.49 -1.79 -1.49"}, "saddle of the hop in another direction": {"energy_over_the_lowest_site_eV": 1.374, "place": "a short bridge, on a row", "nearest_neighbours_A": "2 Cu at 2.49", "height_over_the_clean_slab's_outermost_atom_A": 2.06, "most_displaced_atom_of_the_slab": "Cu, by 0.11 Å", "adatom's_Bader_charge_e": 0.08, "adatom's_Hirshfeld_moment_muB": 0.0, "change_in_the_work_function_eV": -0.03, "adatom's_rough_share_of_the_motion_along_the_path": 0.96, "atoms_around_the_adatom_A": "Bi 0.00 0.00 0.00; Cu -1.37 0.00 -2.08; Cu 1.37 0.00 -2.08; Cu 0.00 1.77 -3.19; Cu 0.00 -1.77 -3.20; Cu 1.26 3.54 -2.04; Cu -1.26 3.54 -2.04; Cu -1.26 -3.55 -2.04; Cu 1.26 -3.55 -2.04; Cu -3.80 0.00 -2.04; Cu 3.80 0.00 -2.04"}}, "clean_surface": {"work_function_eV": {"r²SCAN+rVV10": 4.44, "PBEsol": 4.48, "RPBE": 4.18}, "top_layer's_d_band_centre_from_the_Fermi_level_eV": {"r²SCAN+rVV10": {"Cu": -2.43}}}, "free_atom": {"moment_muB": {"r²SCAN+rVV10": 3.0, "PBEsol": 3.0, "RPBE": 3.0}}, "run_times": ["r²SCAN+rVV10 relaxation of a bulk metal in the DFT code (1 atoms): 8 s on 8 vCPUs (AMD EPYC).", "r²SCAN+rVV10 relaxation of a clean slab (84 atoms): 425 s on 16 vCPUs (AMD EPYC).", "search for sites and paths on the learned potential PET-MAD-S v1.6.0 (85 atoms): 113 s on 8 vCPUs (AMD EPYC).", "r²SCAN+rVV10 single points that steer the search in the DFT code (85 atoms): 18 s on one H100.", "search for sites and paths on the learned potential PET-MAD-S v1.6.0, corrected to the DFT points so far, 2 runs (85 atoms): 318 to 322 s each on 8 vCPUs (AMD EPYC).", "r²SCAN+rVV10 points that settle a minimum, and its search for lower states, in the DFT code (85 atoms): 49 s on one H100.", "r²SCAN+rVV10 points that settle a saddle, and its search for lower states, in the DFT code, 2 runs (85 atoms): 43 to 85 s each on one H100.", "r²SCAN+rVV10 single point of a clean slab, with the search for lower states, in the DFT code (84 atoms): 434 s on 16 vCPUs (AMD EPYC).", "r²SCAN+rVV10 states of a free atom in the DFT code (1 atoms): 44 s on 8 vCPUs (AMD EPYC).", "r²SCAN+rVV10 single points for the adatom's vibrations in the DFT code, 3 runs (85 atoms): 22 to 23 s each on one H100.", "PBEsol relaxation of a bulk metal in the DFT code (1 atoms): 7 s on 8 vCPUs (AMD EPYC).", "PBEsol relaxation of a clean slab, 2 runs (84 atoms): 30 to 245 s each on 16 vCPUs (AMD EPYC).", "PBEsol single point of a clean slab, with the search for lower states, in the DFT code (84 atoms): 241 s on 16 vCPUs (AMD EPYC).", "PBEsol states of a free atom in the DFT code (1 atoms): 13 s on 8 vCPUs (AMD EPYC).", "PBEsol points that settle a minimum, and its search for lower states, in the DFT code (85 atoms): 29 s on one H100.", "PBEsol points that settle a saddle, and its search for lower states, in the DFT code, 2 runs (85 atoms): 40 to 42 s each on one H100.", "RPBE relaxation of a bulk metal in the DFT code (1 atoms): 6 s on 8 vCPUs (AMD EPYC).", "RPBE relaxation of a clean slab, 2 runs (84 atoms): 29 to 254 s each on 16 vCPUs (AMD EPYC).", "RPBE single point of a clean slab, with the search for lower states, in the DFT code (84 atoms): 245 s on 16 vCPUs (AMD EPYC).", "RPBE states of a free atom in the DFT code (1 atoms): 14 s on 8 vCPUs (AMD EPYC).", "RPBE points that settle a minimum, and its search for lower states, in the DFT code (85 atoms): 33 s on one H100.", "RPBE points that settle a saddle, and its search for lower states, in the DFT code, 2 runs (85 atoms): 41 to 44 s each on one H100."]}